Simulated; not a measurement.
{"formula": "Ag2SiSe3", "space_group": "P2_1/c", "property": "Seebeck coefficient against doping and temperature", "of": {"carriers": "holes"}, "method": {"name": "Boltzmann equation at a constant relaxation time, on HSE06's bands with spin–orbit coupling, as our own script fitted them to its levels and r²SCAN's", "program": "The DFT code and BoltzTraP2 26.3.1", "known_error": "In our only tests with gaps over 1 eV in r²SCAN, on three oxides and TiCoSb, whose gaps reach 2.2 eV, it fell short of all 14 measured coefficients, typically by a third. Our checks add no k-points between the lines that a note describes, so a value can occasionally be off by several times what they show, above all where many bands cross near an edge, as in a supercell."}, "notes": ["Each mass is that of one parabolic band with as many holes and the same conductivity or Seebeck coefficient.", "The values without an axis are for grains of all orientations side by side. In so low a symmetry the axes are the conductivity's principal ones, which are found anew at each doping and temperature.", "While one sign of carrier conducts, the coefficient depends on how the relaxation time changes with energy, and not on its length. The second set of values has scattering in proportion to the density of states, which in doped crystals missed measurements by more, nearly always falling short, and sometimes had the wrong sign.", "The highest power factor is sought among the dopings of 10¹⁷ to 10²¹ per cm³ that give the coefficient the carriers' own sign, and leave the Fermi level within 0.5 eV of the gap.", "Doping only moves the Fermi level in the static crystal's bands, which is crude at 10²¹ per cm³. Phonon drag and polarons are left out, and whether the crystal can be so doped or so heated isn't calculated.", "The remaining notes are on the crystal's structure and ground state.", "r²SCAN puts Cu's and Ag's filled d levels too high, so such a compound's gap is typically 0.6 to 1.1 eV too narrow, and can close."], "structure": {"cell": {"a": 6.865, "b": 6.967, "c": 13.838, "beta": 117.86}, "sites": [["Ag", "4e", 0.013, 0.1344, 0.3654], ["Ag", "4e", 0.266, 0.5412, 0.7605], ["Si", "4e", 0.341, 0.6551, 0.4993], ["Se", "4e", 0.0387, 0.7473, 0.8476], ["Se", "4e", 0.3448, 0.1772, 0.0239], ["Se", "4e", 0.3874, 0.6964, 0.1523]], "relaxed_in": "r²SCAN", "starting_structure": "a guess, made by putting other elements into another crystal's structure, and relaxing or resizing it with learned potentials"}, "values": {"net_doping_per_cm3": [1e+18, 1e+19, 1e+20, 1e+21], "seebeck_coefficient_microvolt_per_K": {"300 K": [596, 399, 213, 71], "600 K": [694, 496, 300, 118], "900 K": [739, 541, 343, 152]}, "seebeck_coefficient_with_scattering_by_density_of_states_microvolt_per_K": {"300 K": [526, 328, 137, 8], "600 K": [623, 425, 230, 64], "900 K": [678, 485, 288, 108]}, "seebeck_coefficient_by_axis_microvolt_per_K": {"best conducting": {"300 K": [584, 386, 200, 76], "600 K": [676, 477, 283, 125], "900 K": [746, 548, 350, 154]}, "second": {"300 K": [617, 420, 234, 57], "600 K": [707, 509, 311, 95], "900 K": [717, 518, 320, 126]}, "third": {"300 K": [592, 394, 207, 85], "600 K": [706, 508, 314, 143], "900 K": [762, 564, 368, 181]}}, "conductivity_over_relaxation_time_1e18_per_ohm_m_s": {"300 K": [0.022, 0.22, 2.1, 13], "600 K": [0.014, 0.14, 1.4, 10], "900 K": [0.01, 0.1, 0.98, 8.1]}, "conductivity_over_relaxation_time_by_axis_1e18_per_ohm_m_s": {"best conducting": {"300 K": [0.03, 0.3, 2.8, 17], "600 K": [0.017, 0.17, 1.6, 13], "900 K": [0.012, 0.12, 1.2, 10]}, "second": {"300 K": [0.022, 0.22, 2.2, 15], "600 K": [0.016, 0.16, 1.6, 11], "900 K": [0.011, 0.11, 1.1, 8.0]}, "third": {"300 K": [0.014, 0.14, 1.3, 8.1], "600 K": [0.0092, 0.092, 0.88, 7.0], "900 K": [0.0071, 0.071, 0.7, 6.1]}}, "undoped_seebeck_coefficient_microvolt_per_K": {"900 K": -804}, "undoped_seebeck_coefficient_with_scattering_by_density_of_states_microvolt_per_K": {"900 K": -904}, "undoped_seebeck_coefficient_by_axis_microvolt_per_K": {"best conducting": {"900 K": -815}, "second": {"900 K": -756}, "third": {"900 K": -840}}, "undoped_conductivity_over_relaxation_time_1e18_per_ohm_m_s": {"900 K": 0.00025}, "undoped_conductivity_over_relaxation_time_by_axis_1e18_per_ohm_m_s": {"best conducting": {"900 K": 0.00028}, "second": {"900 K": 0.00023}, "third": {"900 K": 0.00023}}, "undoped_carriers_of_each_sign_per_cm3": {"900 K": 1800000000000000.0}, "fermi_level_below_the_valence_band_top_eV": {"300 K": [-0.11, -0.05, 0.01, 0.11], "600 K": [-0.3, -0.18, -0.06, 0.09], "900 K": [-0.51, -0.33, -0.15, 0.05]}, "conductivity_mass_in_electron_masses": {"300 K": [1.3, 1.3, 1.4, 2.1], "600 K": [2.0, 2.0, 2.1, 2.8], "900 K": [2.8, 2.8, 2.9, 3.5]}, "seebeck_mass_in_electron_masses": {"300 K": [2.2, 2.2, 2.3, 2.4], "600 K": [2.4, 2.4, 2.4, 2.2], "900 K": [2.2, 2.2, 2.2, 2.1]}, "highest_power_factor_over_relaxation_time_1e10_W_per_m_K2_s": {"300 K": 11, "600 K": 17, "900 K": 20}, "doping_at_that_power_factor_per_cm3": {"300 K": 3e+20, "600 K": 4e+20, "900 K": 6e+20}, "seebeck_coefficient_at_that_power_factor_microvolt_per_K": {"300 K": 144, "600 K": 182, "900 K": 189}, "gap_of_these_bands_eV": 1.68}, "ground_state": {"method": "r²SCAN", "program": "dft", "energy_above_hull_meV_per_atom": 18, "magnetic_order": "none"}, "notes_on_the_results": {"notes": ["The bands are r²SCAN's, corrected by a fit to HSE06's own levels at 35 k-points. Near the edges the fit misses a point that is left out of it by about 3 meV, on average.", "The bands have a gap of 1.68 eV, against a gap of 1.13 eV in r²SCAN with spin–orbit coupling.", "The sums count the calculated bands' states within 1.2 eV of the band edges, with BoltzTraP2's limit on the Fermi function's argument (fd._FD_XMAX) set to 60. For the second set, our script finds the mean squared velocity at each energy in bins of 0.005 meV, on up to eight randomly shifted k-meshes.", "BoltzTraP2 interpolated the bands from 937 k-points that symmetry leaves distinct, and misses further points near the edges by about 2 meV. The crystal's lattice planes lie up to 12.2 Å apart, so each k-point near a band edge was put on a line of 16 across the zone, at right angles to those planes. As a check, the sums were repeated with lines of half as many, and with a Fourier series that is smoother from one line to the next, each time with other random shifts. That changes the given tables of Seebeck coefficients and conductivities by 2% or less, with a coefficient's size taken as at least 86 μV/K and at most 500.", "The undoped values hang on the gap, and the coefficient above all on the assumption that electrons and holes have the same relaxation time. At 900 K they hold only for a perfect crystal, since a real one's defects can outnumber so few carriers. At 300 and 600 K so few carriers cross the gap that they aren't given.", "The remaining notes are on the crystal's structure and ground state.", "An estimate puts this formula's other structure higher. It rests on a stored DFT result in the DFT code's r²SCAN+rVV10, shifted by a fit to the scale of the DFT code's r²SCAN. Only the shift depends on a structure that a learned potential relaxed."]}, "run_times": {"this_property": ["r²SCAN+SOC single point with band energies, 10 runs (24 atoms, 18 k-points): from 23 s (bands at 5 k-points) to 2.3 min (bands at 26 k-points) on 16 vCPUs, summing to 14 min.", "Gaussian-process model of a hybrid's correction to the bands, 3 runs: 2 s each on 4 vCPUs (AMD EPYC), summing to 6 s.", "HSE06+SOC single point with band energies, 5 runs (24 atoms, 8 k-points, bands at 6 k-points, light settings): 4.6 to 7.5 min each on 32 vCPUs (Intel Xeon), summing to 27 min.", "r²SCAN+SOC single point with band energies, 17 runs (24 atoms, 18 k-points): from 82 s (bands at 46 k-points) to 6.4 min (bands at 45 k-points) on 16 vCPUs (Intel Xeon), summing to 60 min.", "BoltzTraP2, band interpolation and Boltzmann transport, 3 runs (24 atoms, 12 bands): from 21 s to 36 s (both of those: 937 irreducible k-points) on 4 vCPUs (AMD EPYC), summing to 81 s.", "Together these used 34 vCPU-hours."]}}